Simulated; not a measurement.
{"defect": "a vacancy of O", "place": "0.4 Å into the amorphous SiO₂ from interface 1, Si(001) under SiO₂", "stack": "SiO₂ on Si(001) (model 3)", "series": ["the O vacancy in a stack of SiO₂ on Si(001) (model 3), by its depth at interface 1, Si(001) under SiO₂"], "model": "It repeats 18 Å of Si and 12 Å of amorphous SiO₂, with no vacuum. In the plane the Si has r²SCAN's lattice constant (a = 5.444 Å). The film is one small, fully bonded network of about 2.2 g/cm³, which stands in for the glass. The channel's atoms with one, two and three bonds to O number 2, 5 and 2 at interface 1, and 2, 5 and 0 at interface 2. The cell is one of 48 networks that were annealed by switching bonds under a model of springs, with six H atoms on chosen sorts of site. The learned potential PET-MAD relaxed the lowest, and r²SCAN chose among eight for a low energy, a clean gap, a small field in the channel and a usual density. The cell was aged until 47 anneals and pushes with PET-MAD proposed nothing that r²SCAN put 0.01 eV lower. r²SCAN then relaxed its atoms and its period. A real interface has many local structures, and this is only one. The disorder of so small a cell leaves a built-in field of about 0.5 V/nm in the film, in HSE06, which shifts its levels with depth.", "method": "Plane-wave PAW DFT in our DFT code, with waves that fade out about a cutoff of 510 eV and end at 561, the one k-point (¼, ¼, ¼) and 0.01 eV of Gaussian smearing. The meta-GGA r²SCAN and the screened hybrid HSE06 each relaxed all the atoms, at a fixed lattice. The learned potential PET-MAD, which knows no charge, relaxed 46 starts near this site and proposed 16 forms. Rough neutral single points, and then the relaxed states' orbitals, suggested which charges could be stable with the Fermi level between about -1.6 and 2.7 eV on HSE06's scale below. No charge past ±4 was tried, nor past ±2 in a cell that differs from the clean one only by an O atom or an added H. r²SCAN relaxed the likeliest forms, and some that were built by rule, with the charge +2, +1 or 0. In each charge that it held, it also relaxed any new form among the lowest two that another learned potential found from those forms and 32 or more distortions. That search had two rounds, whose starts and forms are counted together, repeats included. The second had more and other distortions, and handed up to twice as many forms to r²SCAN. HSE06 relaxed the lowest of them and further starts, with the charge +2, +1 or 0. Each charge's lowest state was then solved again, in every functional, with a free spin and a search for lower electronic states. A charge counts only if it stays at the defect. Its periodic images are removed by this study's own solution of Komsa and Pasquarello's model, with a Gaussian charge and a fitted dipole between layers of calculated permittivity, lined up at the far atoms. As a check, HSE06 relaxed each state again in a cell of twice the area, without that search. A layer's band edges are calculated apart, in the same functional on a k-mesh, and lined up by the potential at its inner atoms. They are the bulk material's, and lack a thin layer's confinement, though a monolayer's are those of the lone sheet. A crystal's have r²SCAN's shift from spin–orbit coupling, which nothing else has, and a glass's lie in the tails of its bands. No energy has vibrations or temperature.", "known_errors": "Against 10 measured levels of dangling bonds at Si and SiC under SiO₂, HSE06 was 0.58 eV off on average (28% of the gap). That failed our check, as it did no better between like cases than predicting no change. On Si its +1/0 levels were on average 0.31 eV too low (28%), and its 0/−1 levels 0.13 eV too high (12%). On SiC those of a C adatom over a second-layer C, which may not be the measured centre, were 2.01 eV too high (62%). Against 46 measured levels of main-group defects in bulk crystals, placed in the middle of such stacks' channels, HSE06 gave a value for 43, and was 0.13 eV off on average (7% of the gap). That missed our marks, but beat predicting no change between like cases. Against 24 measured levels of transition metals placed likewise, HSE06 was 0.18 eV off on average (13% of the gap). That passed our check. Against 9 measured levels in insulators, which are less surely assigned, HSE06 gave a value for 7, and was 0.54 eV off on average (8% of the insulator's calculated gap), mostly too low. That missed our marks, but beat predicting no change between like cases. Against 36 measured valence offsets at insulators, HSE06 was 0.73 eV off on average (36% of their size), mostly too low. That missed our marks, but beat predicting no change between like cases. HSE06's isotropic hyperfine couplings were a median of 22% from 9 measured ones. That missed our marks, but beat predicting no change between like cases. This stack's HSE06 barrier for holes from Si into amorphous SiO₂, as a mean over its interfaces, is 0.69 eV (15%) under the median of 4 laboratories' measurements. This stack's HSE06 barrier for electrons from the valence edge of Si into amorphous SiO₂, as a mean over its interfaces, is 0.55 eV (13%) under the median of 2 laboratories' measurements. A 4×4 k-mesh moved r²SCAN's formation energies of seven defects by up to 0.03 eV (about 1%) in a stack on Si that is 12 Å wide, and a Si vacancy's by 0.18 eV (about 5%) in one of 11 Å. The search for forms had one round unless the method says two, and it can miss a lower one, above all in a glass. After one round, a harder search put some charge over 0.1 eV lower in r²SCAN in 18 of 70 random defects, by 0.55 eV on average (19% of those formation energies) and up to 1.3. After two, a third round did so in 8 of 50 others, by 0.47 eV on average (23% of those formation energies) and up to 1.0. A state with fewer than two unpaired electrons had our DFT code's light search for lower electronic states, and its standard one lowered none of 180 such states. In 139 defects, VASP's r²SCAN levels on the same structures differed by 0.02 eV on average (0.8% of the first layer's HSE06 gap).", "notes": ["The defect may have further levels in its own layer's wider gap, since a charge whose orbital lies in the bands of Si can't be kept on it here.", "At a level outside the gap of Si, one of the two charges would in time give its carrier to those bands. It stays at the defect here, since this thin cell's gap is wider or its own atoms hold it."], "conventions": "Edges, levels and orbitals count from each functional's own valence edge of Si, where that layer comes nearest to the defect. A formation energy has the Fermi level there, and exchanges atoms with O₂ molecules. Atoms keep their numbers in the clean stack. The near atoms' places count from the defect's centre, with z across the layers. Each is at its periodic image nearest that, so a bond may cross the cell's edge. An IAO charge is an atom's charge in our DFT code's intrinsic atomic orbitals. A distortion includes any shift of whole layers against each other, which so small a cell can exaggerate.", "the_site_in_the_clean_stack_in_HSE06": {"atoms": [{"atom": "O203", "bonds_angstrom": ["Si 1.608", "Si 1.626"], "bond_angles_degrees": [154.4], "iao_charge": -0.91}], "distances_between_its_neighbours_angstrom": [3.15]}, "band_edges_eV": {"HSE06": {"Si": {"valence": 0.0, "conduction": 1.13}, "amorphous SiO₂": {"valence": -3.45, "conduction": 4.02}}, "HISS": {"Si": {"valence": 0.0, "conduction": 1.41}, "amorphous SiO₂": {"valence": -3.95, "conduction": 4.59}}, "TASK": {"Si": {"valence": 0.0, "conduction": 1.0}, "amorphous SiO₂": {"valence": -3.27, "conduction": 5.23}}, "r²SCAN": {"Si": {"valence": 0.0, "conduction": 0.76}, "amorphous SiO₂": {"valence": -2.87, "conduction": 3.49}}, "G₀W₀ from HSE06, in the bulk crystal, on HSE06's scale, with no like correction to the defect's levels": {"known_error": "G₀W₀'s edges aren't shown to be better than the hybrids'. It has no vertex terms or vibrations, its gap of Si is 1.41 eV, or 26% over the 1.12 measured at room temperature, and a start from r²SCAN made seven crystals' gaps 6 to 15% narrower.", "Si": {"valence": -0.55, "conduction": 0.86}}}, "lowest held charges as the Fermi level rises through the gap of Si": {"HSE06": ["0"], "HISS": ["0"], "TASK": ["0"], "r²SCAN": ["0"]}, "charge_transition_levels": [{"charges": "+2/+1", "eV": {"HSE06": 0.27, "HISS": 0.38, "TASK": 0.06, "r²SCAN": 0.01}, "against Si": {"in the gap": ["HSE06", "HISS", "TASK", "r²SCAN"]}, "in_HSE06": {"both_charges_can_be_the_lowest": false, "note": "The two charges differ in their bonds, so the distortion and any relaxation energy include that rebonding, which may have a barrier.", "from the edges of Si, eV": {"over_valence": 0.27, "under_conduction": 0.86}, "from the edges of amorphous SiO₂, eV": {"over_valence": 3.72, "under_conduction": 3.75}, "at the fixed atoms of charge +2": {"vertical_level_eV": 0.48, "relaxation_energy_eV": 0.21}, "eV in a cell of twice the area": 0.1}}, {"charges": "+2/0", "eV": {"HSE06": -1.14, "HISS": -0.99, "TASK": -1.5, "r²SCAN": -1.34}, "against Si": {"under the valence edge": ["HSE06", "HISS", "TASK", "r²SCAN"]}, "in_HSE06": {"both_charges_can_be_the_lowest": true, "mass_weighted_distortion_angstrom_root_u": 10.6, "note": "The two charges differ in their bonds, so the distortion and any relaxation energy include that rebonding, which may have a barrier.", "from the edges of Si, eV": {"over_valence": -1.14, "under_conduction": 2.26}, "from the edges of amorphous SiO₂, eV": {"over_valence": 2.31, "under_conduction": 5.16}, "eV in a cell of twice the area": -1.14}}, {"charges": "+1/0", "eV": {"HSE06": -2.55, "HISS": -2.36, "TASK": -3.06, "r²SCAN": -2.68}, "against Si": {"under the valence edge": ["HSE06", "HISS", "TASK", "r²SCAN"]}, "in_HSE06": {"both_charges_can_be_the_lowest": false, "mass_weighted_distortion_angstrom_root_u": 16.5, "note": "The two charges differ in their bonds, so the distortion and any relaxation energy include that rebonding, which may have a barrier.", "from the edges of Si, eV": {"over_valence": -2.55, "under_conduction": 3.67}, "from the edges of amorphous SiO₂, eV": {"over_valence": 0.91, "under_conduction": 6.57}, "at the fixed atoms of charge +1": {"vertical_level_eV": 1.21, "relaxation_energy_eV": 3.75}, "eV in a cell of twice the area": -2.38}}], "U = E(q+1) + E(q−1) − 2E(q), in eV, by q": {"+1": {"HSE06": -2.82, "HISS": -2.74, "TASK": -3.11, "r²SCAN": -2.69}}, "charge_states": [{"charge": "+2", "formation_energy_eV": {"HSE06": 7.14, "HISS": 7.25, "r²SCAN": 7.75}, "in_HSE06": {"net_spin_moment_mu_B": 0, "atoms": [{"atom": "Si123", "bonds_angstrom": {"O171": 1.552, "O188": 1.553, "O152": 1.557}, "bond_angles_degrees": [116.8, 118.8, 124.0], "iao_charge": 1.87, "iao_charge_in_the_clean_stack": 1.83}, {"atom": "Si98", "bonds_angstrom": {"O208": 1.616, "Si95": 2.223, "Si90": 2.292}, "bond_angles_degrees": [109.6, 118.8, 130.8], "iao_charge": 0.74, "iao_charge_in_the_clean_stack": 1.06}], "distances_across_the_defect_angstrom": {"Si123–Si98": 4.2}, "largest_move_of_a_host_atom_angstrom": {"within 5 Å": 0.57, "beyond": 0.2}, "localised_orbitals": [{"eV": 0.37, "spin": "both", "filling": 0.0, "share_on_the_near_atoms": 0.6, "largest_shares": {"Si98": 0.29, "Si95": 0.09, "Si84": 0.06, "Si79": 0.06}}], "included_correction_for_periodic_images_eV": 0.29, "near_atoms_angstrom": {"O188": [0.56, -0.71, 1.94], "Si98": [-0.99, 0.75, -1.79], "Si123": [1.78, -0.79, 0.98], "O208": [-1.99, 1.61, -0.86], "O171": [1.87, -2.04, 0.07], "O152": [2.74, 0.44, 0.88], "Si95": [0.96, 1.65, -2.38], "O108": [-2.62, -1.39, -0.96], "Si127": [-0.41, -1.63, 2.95], "Si90": [-2.05, -1.14, -2.53], "O157": [-1.87, -1.04, 2.8], "Si103": [1.99, 3.12, -0.82], "O200": [-0.19, 3.51, 1.42], "Si125": [3.08, 2.09, 1.08], "Si101": [2.34, -2.92, -1.31], "O172": [-0.33, -3.14, 2.41], "Si85": [2.02, 0.08, -3.85]}}, "change of HSE06's formation energy in a cell of twice the area, eV": 0.04, "higher_forms_without_the_electronic_search": {"HSE06": [{"eV_higher": 0.17, "net_spin_moment_mu_B": 0, "new_bonds_angstrom": {"Si123–O173": 1.91}}], "r²SCAN": [{"eV_higher": 0.18, "net_spin_moment_mu_B": 0, "new_bonds_angstrom": {"Si123–O173": 1.91}}]}}, {"charge": "+1", "formation_energy_eV": {"HSE06": 7.41, "HISS": 7.63, "r²SCAN": 7.75}, "in_HSE06": {"net_spin_moment_mu_B": 1, "atoms": [{"atom": "Si123", "bonds_angstrom": {"O171": 1.579, "O152": 1.595, "O188": 1.6, "O173": 1.936}, "bond_angles_degrees": [101.2, 103.1, 106.5, 109.5, 117.1, 119.7], "iao_charge": 1.81, "iao_charge_in_the_clean_stack": 1.83}, {"atom": "Si98", "bonds_angstrom": {"O208": 1.655, "Si95": 2.281, "Si90": 2.292}, "bond_angles_degrees": [104.3, 111.0, 116.5], "iao_charge": 0.52, "iao_charge_in_the_clean_stack": 1.06}], "distances_across_the_defect_angstrom": {"Si123–Si98": 4.63}, "new_bonds_angstrom": {"Si123–O173": 1.94}, "largest_move_of_a_host_atom_angstrom": {"within 5 Å": 1.55, "beyond": 0.71}, "hirshfeld_spins": {"Si98": 0.56}, "hyperfine_couplings_MHz": [{"atom": "Si98", "isotope": "Si-29", "isotropic": -407.3, "principal_values": [-536.1, -344.3, -341.3]}, {"atom": "O208", "isotope": "O-17", "isotropic": -35.5, "principal_values": [-49.7, -28.8, -28.1]}, {"atom": "Si95", "isotope": "Si-29", "isotropic": -32.0, "principal_values": [-47.4, -25.1, -23.5]}, {"atom": "Si84", "isotope": "Si-29", "isotropic": -22.5, "principal_values": [-29.1, -20.0, -18.5]}], "localised_orbitals": [{"eV": -0.44, "spin": "up", "filling": 1.0, "share_on_the_near_atoms": 0.58, "largest_shares": {"Si98": 0.35, "Si95": 0.07, "Si90": 0.06}}, {"eV": 1.24, "spin": "down", "filling": 0.0, "share_on_the_near_atoms": 0.59, "largest_shares": {"Si98": 0.32, "Si90": 0.08, "Si95": 0.07}}], "included_correction_for_periodic_images_eV": 0.1, "near_atoms_angstrom": {"Si98": [-0.8, 0.48, -1.23], "O208": [-1.97, 1.53, -0.7], "O188": [1.16, -1.1, 2.22], "Si95": [0.82, 1.58, -2.39], "O171": [2.25, -2.13, 0.16], "O157": [-1.63, -0.86, 2.59], "Si123": [2.55, -1.26, 1.45], "O108": [-2.75, -1.48, -0.91], "Si90": [-1.96, -1.14, -2.37], "Si127": [-0.24, -1.64, 2.92], "O152": [3.24, 0.17, 1.29], "Si103": [2.06, 2.86, -0.78], "O200": [-0.09, 3.47, 1.45], "Si125": [3.23, 1.84, 1.18], "O172": [-0.46, -3.18, 2.41], "Si101": [2.43, -2.95, -1.27], "Si85": [1.98, 0.06, -3.83], "O173": [3.92, -2.32, 2.31]}}, "change of HSE06's formation energy in a cell of twice the area, eV": -0.13}, {"charge": "0", "formation_energy_eV": {"HSE06": 4.86, "HISS": 5.27, "r²SCAN": 5.07}, "in_HSE06": {"net_spin_moment_mu_B": 0, "atoms": [{"atom": "Si123", "bonds_angstrom": {"O188": 1.624, "O171": 1.634, "O152": 1.648, "Si95": 2.384}, "bond_angles_degrees": [100.6, 104.1, 106.2, 113.3, 115.8, 117.1], "iao_charge": 1.47, "iao_charge_in_the_clean_stack": 1.83}, {"atom": "Si98", "bonds_angstrom": {"O208": 1.662, "Si95": 2.261, "Si90": 2.351, "Si84": 2.392}, "bond_angles_degrees": [98.7, 105.0, 108.1, 114.1, 114.6, 116.0], "iao_charge": 0.54, "iao_charge_in_the_clean_stack": 1.06}, {"atom": "Si84", "bonds_angstrom": {"Si92": 2.328, "Si76": 2.333, "Si79": 2.372, "Si98": 2.392}, "bond_angles_degrees": [93.3, 97.7, 104.0, 109.4, 112.6, 138.4], "iao_charge": -0.09, "iao_charge_in_the_clean_stack": 0.0}, {"atom": "Si95", "bonds_angstrom": {"Si98": 2.261, "Si103": 2.367, "Si123": 2.384, "Si85": 2.441}, "bond_angles_degrees": [94.0, 98.6, 110.3, 115.9, 118.3, 120.8], "iao_charge": -0.14, "iao_charge_in_the_clean_stack": -0.11}], "distances_across_the_defect_angstrom": {"Si123–Si98": 3.94}, "new_bonds_angstrom": {"Si84–Si98": 2.39, "Si95–Si123": 2.38}, "broken_bonds_angstrom": {"Si84–Si95": 3.77}, "largest_move_of_a_host_atom_angstrom": {"within 5 Å": 1.42, "beyond": 0.38}, "included_correction_for_periodic_images_eV": 0.0, "near_atoms_angstrom": {"O188": [0.47, -0.53, 1.51], "Si123": [1.68, -0.43, 0.44], "Si95": [1.29, 0.89, -1.51], "Si98": [-0.87, 1.09, -2.15], "O208": [-1.92, 1.69, -1.0], "O171": [2.05, -1.98, 0.1], "Si127": [-0.27, -1.46, 2.62], "O108": [-2.57, -1.29, -1.08], "O152": [2.87, 0.45, 1.16], "O157": [-1.81, -1.01, 2.67], "Si90": [-1.96, -0.95, -2.6], "Si103": [2.1, 2.96, -0.71], "O172": [-0.18, -3.03, 2.19], "O200": [-0.18, 3.51, 1.42], "Si101": [2.38, -2.91, -1.21], "Si125": [3.23, 2.06, 1.21], "Si85": [2.02, 0.01, -3.67], "Si84": [-0.97, 2.67, -3.95], "Si92": [-2.24, 4.19, -2.73], "Si76": [-2.27, 1.39, -5.41], "Si79": [0.51, 4.03, -5.2]}}, "change of HSE06's formation energy in a cell of twice the area, eV": 0.03, "higher_forms_without_the_electronic_search": {"HSE06": [{"eV_higher": 0.08, "net_spin_moment_mu_B": 0, "new_bonds_angstrom": {"Si98–Si123": 2.46}}], "r²SCAN": [{"eV_higher": 0.52, "net_spin_moment_mu_B": 0, "new_bonds_angstrom": {"Si84–Si98": 2.36, "Si90–Si95": 2.41, "Si95–Si123": 2.41, "Si98–Si103": 2.42}, "broken_bonds_angstrom": {"Si84–Si95": 3.8, "Si90–Si98": 3.6, "Si95–Si103": 3.71}}, {"eV_higher": 3.24, "net_spin_moment_mu_B": 0, "new_bonds_angstrom": {"Si123–O173": 2.02}}]}}], "to_add_to_HSE06's_formation_energies_eV": {"with O from amorphous SiO₂ that is in equilibrium with the element Si": -4.29}, "agreement_of_the_functionals": {"formation_energies_of_one_sign": "3 of 3"}, "run_times": ["r²SCAN relaxation in our DFT code, 18 runs (207 to 208 atoms): 37 to 412 s each on 16 vCPUs (AMD EPYC, AMD EPYC 9755, Intel Xeon).", "search of the defect's forms with the learned potential PET-MAD, 2 runs (207 atoms): 210 to 244 s each on 16 vCPUs (AMD EPYC).", "r²SCAN single point with a search for lower states in our DFT code, 5 runs (207 to 208 atoms): 67 to 263 s each on 16 vCPUs (AMD EPYC, Intel Xeon).", "r²SCAN rough single points on the proposed forms in our DFT code, 2 runs (207 atoms): 48 to 371 s each on 16 vCPUs (AMD EPYC, Intel Xeon).", "relaxations with a learned potential, and not DFT, 6 runs (207 atoms): 5 to 10 s each on one shared H100.", "HSE06 relaxation in our DFT code, 2 runs (208 to 416 atoms): 17 to 32 s each on one H200.", "HSE06 single point with a search for lower states in our DFT code (208 atoms): 27 s on one H200.", "HSE06 relaxation in our DFT code, 6 runs (207 atoms): 261 to 1,580 s each on 16 vCPUs (Intel Xeon, Intel Xeon 6975P-C).", "HSE06 single point with a search for lower states in our DFT code, 5 runs (207 atoms): 754 to 1,811 s each on 16 vCPUs (Intel Xeon, Intel Xeon 6975P-C).", "HISS single point with a search for lower states in our DFT code, 3 runs (207 atoms): 884 to 2,282 s each on 16 vCPUs (Intel Xeon).", "HISS single point with a search for lower states in our DFT code (208 atoms): 50 s on one H200.", "TASK single point with a search for lower states in our DFT code, 4 runs (207 to 208 atoms): 72 to 285 s each on 16 vCPUs (AMD EPYC, Intel Xeon).", "HSE06 relaxation in our DFT code, 3 runs (415 atoms): 648 to 1,681 s each on 32 vCPUs (AMD EPYC, Intel Xeon)."]}